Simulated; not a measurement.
{"formula": "Cu3CdFe4O12", "space_group": "Im-3", "property": "optical response and colour of a metal", "method": {"name": "r²SCAN+U (U = 3 eV on Cu and 2.5 eV on Fe)", "program": "dft", "known_error": "In our tests on 21 metals, its reflectance near 633 nm missed the measured one by 4 percentage points in the median, but by 19 to 28 in copper, TiN and AuAl₂, and in an earlier test by 38 in VN."}, "notes": ["The spectrum is that of independent particles, without local fields or spin–orbit coupling. The free electrons' damping isn't calculated, but taken as 0.1 eV. The transitions between bands are smeared by 0.1 eV, and their lifetimes, which would smooth peaks and dips, are left out.", "A reflectance is a flat surface's at normal incidence, and the colour is that of its mirror reflection in daylight. They and ε are means over polarisations. The film is free-standing and has that mean ε, and the sunlight is AM1.5G. The sphere is far smaller than the wavelength, and a value for a range is a mean over photon energy. The dip is the lowest clear local minimum from 390 to 750 nm, and its place is only rough.", "These are the figures of the magnetic order that is given, and can change much with that order. The plasma energy and colour can be far off if the moments are false. Its magnetic order, with its orbitals, has less symmetry than the structure, and so adds to any difference between polarisations. Domains, or warmth, would average that part out.", "The remaining notes are on the crystal's structure and ground state.", "r²SCAN+U can choose the wrong magnetic order, or give one to a crystal that really has none."], "caution": "The crystal's structure or ground state is in some doubt; see the notes after the results.", "values": {"unscreened_plasma_energy_of_free_electrons_eV": null, "lowest_plasmon_eV": null, "interband_onset_eV": null, "reflectance_percent": {"450 nm": 30, "550 nm": 25, "633 nm": 28, "650 nm": 29}, "permittivity_at_633_nm": {"ε1": 4.4, "ε2": 6.4}, "dip_in_reflectance": {"wavelength_nm": 530, "reflectance_percent": 25}, "interband_ε2": {"0.5 eV": 14, "0.75 eV": 8.0, "1 eV": 8.7, "1.25 eV": 11, "1.5 eV": 7.9, "2 eV": 6.1, "3 eV": 7.3, "5 eV": 4.0}, "colour_CIELAB": {"L*": 58, "a*": 5, "b*": -6, "C*": 8}, "sunlight_absorbed_by_an_opaque_piece_percent": 68, "daylight_through_a_10_nm_film_percent": 57, "width_of_hyperbolic_range_eV": null, "absorption_of_a_small_sphere_in_water_um2_per_um3": {"400 to 700 nm": 14, "700 to 1350 nm": 7.1}, "mean_interband_ε2_from_800_to_2500_nm": 9.4}, "structure": {"cell": {"a": 7.344}, "sites": [["Cu", "6b", 0, 0.5, 0.5], ["Cd", "2a", 0, 0, 0], ["Fe", "8c", 0.25, 0.25, 0.25], ["O", "24g", 0, 0.1698, 0.3131]], "relaxed_in": "r²SCAN+U (U = 3 eV on Cu and 2.5 eV on Fe)", "starting_structure": "a calculated one from the Open Quantum Materials Database"}, "ground_state": {"method": "r²SCAN+U", "program": "dft", "energy_above_hull_meV_per_atom": 74, "magnetic_order": "ferrimagnetic"}, "notes_on_the_results": {"notes": ["In this method it is a semimetal, whose few free carriers depend on how the Fermi level is smeared. Their plasma energy comes out about 1.0 eV (1.0 at 39° from a, 1.0 at 37° from c and 0.9 at 55° from c), which is too rough to count as a value, and the plasmon gets none either.", "Up to 8 eV, the mean ε₂ of the transitions between bands has local peaks of 11 at 1.2 eV and 8.5 at 4.1 eV. It is already over 1 at 0.3 eV, the lowest energy that is looked at, so no onset is given.", "At 633 nm, depending on the polarisation, the reflectance runs from 26 to 31%, a contrast of 5 points.", "The absorption of a small sphere of it in water has no strong, clear peak between 0.5 and 5 eV, but rises to 75 μm² per μm³ by 5 eV. The sphere's plasmon needs ε₁ near −3.5 and a small ε₂.", "From 4.97 eV to 5.16 eV, ε₁ is negative for one polarisation and positive for another, and that is the widest of several such stretches. But to count as hyperbolic it has to be larger in size than ε₂ in both, and no such range is 0.05 eV wide. Within that stretch it comes nearest at 5.00 eV, where ε is −0.07 + 4.1i at 43° from b and 0.11 + 3.8i at 55° from a.", "The order of its spins splits polarisations that the structure makes alike, so its contrast between polarisations and any hyperbolic range may owe something to that order, and aren't given as values.", "The remaining notes are on the crystal's structure and ground state.", "In its magnetic order, a distortion strains the crystal by up to 0.4% and shifts atoms by up to 0.02 Å, which is averaged out in the structure that is given.", "The crystal comes out as a metal with its U, which suits insulators: a U favours moments, and an order of charges or orbitals that would open a gap can be missed."]}, "run_times": {"this_property": ["r²SCAN+U single point with independent-particle optics (20 atoms, 8×8×8 k-mesh, 88 empty bands, k·p interpolation between the k-points, spin-polarised): 99 min on 16 vCPUs (AMD EPYC)."]}}